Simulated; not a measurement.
{"material": "amorphous Hf₅₆Zr₃₂Al₁₂ oxynitride with 11% N", "nominal_atomic_percent": {"Al": 4.23, "Hf": 19.73, "N": 7.13, "O": 57.65, "Zr": 11.27}, "how_its_cells_were_made": "The learned potential PET-MAD-S 1.6 cooled 6 melts of about 102 atoms (starting temperature 4300 to 4500 K) at 94 to 98 K/ps, with its pressure corrected to DFT's, to 45% of their starting temperature, and then to 300 K in a few ps. VASP, in r²SCAN+rVV10 without spin, then relaxed each glass's atoms and volume at 0 K. Springs kept the hot anions from pairing. So fast a quench leaves more disorder than a real glass has, and the composition may really crystallise or unmix.", "cell": "Number 4 of 6. One cell's values scatter about the glass's.", "atoms_in_the_cell": {"Al": 4, "Hf": 21, "N": 8, "O": 60, "Zr": 12}, "structure": {"method": "A learned potential's quench, last relaxed in r²SCAN+rVV10 by our DFT code.", "cubic_cell_side_angstrom": 10.929, "positions_angstrom": {"Al": [[2.05, 6.66, 3.37], [4.57, 7.3, 2.32], [7.17, 2.77, 4.28], [9.44, 0.66, 4.42]], "Hf": [[3.02, 9.21, 5.04], [5.31, 4.46, 2.01], [7.93, 5.54, 10.28], [4.22, 1.37, 3.05], [9.27, 10.33, 0.89], [3.12, 8.85, 8.38], [10.49, 8.92, 3.62], [2.54, 6.27, 0.02], [6.34, 10.18, 3.02], [9.41, 3.22, 2.14], [2.41, 3.36, 4.73], [0.8, 0.4, 9.62], [7.9, 10.16, 8.69], [7.97, 6.1, 3.22], [8.04, 5.15, 6.69], [4.4, 1.32, 10.83], [10.85, 2.69, 7.15], [1.27, 0.93, 2.39], [5.6, 7.05, 7.36], [8.81, 2.22, 10.04], [10.92, 10.3, 6.65]], "N": [[10.36, 8.64, 1.56], [6.6, 8.95, 7.51], [2.91, 3.19, 6.62], [3.53, 10.3, 6.92], [2.93, 1.72, 1.33], [6.91, 6.65, 5.83], [3.22, 4.48, 10.09], [1.08, 0.84, 7.66]], "O": [[0.91, 5.05, 0.36], [9.89, 5.2, 2.53], [2.01, 9.87, 2.69], [9.9, 4.51, 7.09], [2.6, 1.56, 9.69], [5.38, 2.99, 0.58], [8.17, 10.26, 2.55], [8.77, 2.17, 3.84], [1.07, 8.81, 7.75], [3.86, 7.85, 6.5], [9.66, 10.82, 9.78], [10.89, 2.17, 10.21], [0.39, 2.73, 1.97], [3.47, 7.67, 3.7], [0.49, 10.87, 0.74], [0.82, 7.56, 10.43], [2.13, 9.79, 9.96], [5.94, 6.22, 2.9], [7.13, 3.37, 5.99], [4.71, 5.18, 7.86], [2.41, 6.8, 8.86], [7.19, 6.13, 8.46], [9.12, 2.19, 8.04], [1.95, 5.18, 4.2], [8.87, 5.09, 4.8], [10.25, 1.17, 5.87], [2.42, 1.44, 4.05], [6.72, 9.44, 4.83], [7.32, 3.7, 9.13], [6.01, 5.45, 0.15], [1.12, 3.73, 8.66], [9.67, 6.94, 6.62], [10.5, 0.11, 3.15], [4.9, 2.32, 8.92], [4.78, 7.84, 9.25], [8.28, 6.53, 1.14], [8.88, 3.95, 0.26], [4.4, 10.44, 4.24], [0.61, 7.28, 4.25], [4.66, 10.46, 9.79], [7.44, 0.38, 6.96], [9.68, 6.4, 9.77], [8.9, 1.47, 1.04], [0.44, 3.47, 5.26], [7.2, 3.96, 2.9], [9.39, 9.91, 5.11], [3.72, 5.73, 1.78], [7.21, 1.04, 9.49], [5.15, 1.44, 6.6], [8.84, 7.73, 3.93], [6.2, 1.34, 3.81], [5.19, 0.24, 1.52], [5.76, 8.59, 1.94], [1.09, 9.67, 5.13], [7.5, 9.42, 10.62], [1.47, 7.02, 1.77], [4.28, 3.36, 3.46], [9.38, 9.3, 7.63], [3.61, 8.07, 0.74], [1.16, 5.94, 6.89]], "Zr": [[1.59, 3.23, 10.8], [10.39, 6.59, 0.89], [8.15, 8.33, 6.0], [5.64, 10.41, 6.26], [3.27, 1.43, 7.63], [6.76, 2.12, 7.69], [1.56, 9.03, 0.91], [2.6, 4.87, 7.93], [0.18, 7.09, 8.32], [5.2, 4.26, 9.63], [5.44, 8.98, 10.79], [10.84, 5.5, 5.29]]}}, "density": {"method": "The volume that VASP's r²SCAN+rVV10 gave after the learned potential's quench.", "known_error": "It was 4% from the measured density (root mean square) in 45 oxide glasses and dense films.", "g_per_cm3": 7.66}, "thermal_conductivity": {"method": "Calculated by the harmonic theory of Allen and Feldman, in r²SCAN+rVV10 without spin, by our plane-wave PAW DFT code. That relaxed the cell's atoms again at its volume, to 0.003 eV/Å, and found its force constants by perturbation theory, at 500 eV and Γ. They were interpolated to 4×4×4 wavevectors, with the long-ranged forces of the Born charges. A mode's diffusivity sums its couplings to the others by the heat flux, and we gave that sum's delta function a Gaussian's standard deviation of 1.1 meV, which is four spacings of the lower half of the modes. The modes have Bose–Einstein statistics, and the structure is frozen at every temperature. Anharmonicity, the long free paths of sound waves, any electrons' heat and a film's interfaces are left out.", "known_error": "It usually reads low, and it failed its check on films. For about 55 bulk oxide glasses at room temperature, it gave a median 0.8 of the measured value, and 0.65 to 1.1 for eight in ten. About a quarter of those were measured as diffusivities, which we multiplied by our own heat capacities. For 19 oxide and nitride films the median was 0.8 too, but that range was 0.5 to 1.6, and it predicted the changes between one laboratory's films no better than assuming none. In–Zn and In–Ga–Zn oxides read 0.45 to 0.75, and no oxide of Hf or Zr could be checked. Other temperatures are nearly unchecked, and the cold values can be much lower still, as Si₃N₄'s was at 100 K.", "at_300_k_w_per_m_k": 0.816, "along_x_y_and_z_at_300_k_w_per_m_k": [0.823, 0.827, 0.796], "by_temperature_w_per_m_k": {"100 K": 0.389, "150 K": 0.545, "200 K": 0.664, "250 K": 0.752, "300 K": 0.816, "400 K": 0.895, "500 K": 0.94, "600 K": 0.966}}, "dielectric_response": {"method": "Perturbation theory in r²SCAN+rVV10 by our DFT code, on a shifted 2×2×2 mesh, with the ions' part from the harmonic modes at Γ. One soft mode can dominate that part in a cell.", "known_error": "These weren't themselves checked against measurements. In 356 oxide cells both constants were a median 2% above those of a method in VASP, whose static constant erred by about 25% against measured oxides. That one was 1.6 to 1.8 times too high for five of nine films with much La or Zr, and only 0.4 to 0.6 of the four highest measured constants, those of Nb₂O₅, SrTa₂O₆, LaLuO₃ and a bismuth borate.", "electronic_dielectric_constant": 4.68, "static_dielectric_constant": 22.1, "mean_born_charges_e": {"Al": 3.16, "Hf": 4.95, "N": -3.15, "O": -2.5, "Zr": 4.87}}, "run_times": ["r²SCAN+rVV10 relaxation, perturbation theory with a field and Allen–Feldman sums in our DFT code (105 atoms): 778 s on 16 vCPUs (AMD EPYC)."]}